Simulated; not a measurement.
{"formula": "Zr3In", "space_group": "Pm-3m", "property": "surface energy and work function", "of": {"face": "(1 0 0)", "terminations": ["ZrIn, with 2 Zr at 2.23 Å beneath it as cut", "2 Zr, with ZrIn at 2.23 Å beneath it as cut"]}, "method": {"name": "r²SCAN on a slab", "program": "dft", "known_error": "In our r²SCAN tests, work functions were 0.2 eV too low on average and up to 0.7 (37 faces of 16 crystals), and five elements' mean surface energies within 21% of measurement; compounds' are untested."}, "notes": ["The surface stress is rough: in our test on one face of a metal, it went from 0.8 to 1.9 N/m with the mesh and the thickness.", "The cut breaks 20.1 Zr–In (3.16 Å) and 20.1 Zr–Zr (3.16 Å) bonds per nm², for the two new faces together.", "The slab's two sides differ, so its energy and stress are their means, and any pair of numbers is in the order of the terminations.", "The slab is bare and stoichiometric. A learned potential (PET-OMat) chose its cut and starting positions, from which r²SCAN relaxed it, with its middle held. A reconstruction may have been missed, and no other thickness was tried."], "caution": "The crystal's structure or ground state is in some doubt; see the notes after the results.", "values": {"mean_surface_energy_J_per_m2": 1.71, "work_function_eV": [3.65, 3.92], "mean_tensile_surface_stress_averaged_over_directions_N_per_m": 2.2, "outer_atoms_move_out_from_slab_middle_A": [{"Zr": -0.05, "In": 0.0}, {"Zr": -0.04}]}, "structure": {"cell": {"a": 4.465}, "sites": [["Zr", "3c", 0, 0.5, 0.5], ["In", "1a", 0, 0, 0]], "relaxed_in": "r²SCAN", "starting_structure": "a measured one from the Crystallography Open Database", "slab": {"atoms": 12, "thickness_A": 13.4, "surface_cell": {"a": 4.47, "b": 4.47, "gamma": 90.0}}}, "ground_state": {"method": "r²SCAN", "program": "dft", "energy_above_hull_meV_per_atom": 0, "magnetic_order": "none"}, "notes_on_the_results": {"notes": ["The remaining notes are on the crystal's structure and ground state.", "Learned potentials relaxed some other structures of this formula and put them higher, and DFT didn't calculate them, so one may still be lower."]}, "run_times": {"this_property": ["The learned potential PET-OMat, first guess at the structure, which DFT may not use (4 atoms): 9 s on 4 vCPUs (AMD EPYC).", "The learned potential PET-OMat, screening and relaxations of candidate slabs, 3 runs (at most 112 atoms): from 25 s (1 face) to 52 s (9 faces) on 16 vCPUs, summing to 1.8 min.", "r²SCAN relaxation in a fixed cell, 4 runs (cell with vacuum): from 16 s (24 atoms, 36 k-points, 5 steps) to 73 s (40 atoms, 30 k-points, 5 steps) on 16 vCPUs (AMD EPYC), summing to 2.3 min.", "r²SCAN single point, 3 runs (cell with vacuum): from 13 s (24 atoms, 81 k-points) to 65 s (40 atoms, 63 k-points) on 16 vCPUs (AMD EPYC), summing to 1.9 min.", "r²SCAN single point, 5 runs: from 17 s (4 atoms, 2,535 k-points) to 78 s (8 atoms, 1,323 k-points) on 4 vCPUs (AMD EPYC), summing to 3.7 min.", "Together these used 1.9 vCPU-hours.", "These runs were for 4 cuts of its faces together."]}}